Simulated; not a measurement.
{"formula": "ScHfSn4", "space_group": "Amm2", "property": "electric field gradients and quadrupole couplings", "method": {"name": "r²SCAN", "program": "dft", "known_error": "In our tests on 74 crystals, 83 quadrupole couplings of various elements lay typically 10% from the measured ones, and within 25% four times in five, though small ones can be far off."}, "notes": ["The gradients are for atoms at rest. Vzz is the tensor's principal value of largest size. A coupling is the size of eQVzz/h, for the isotope's tabulated quadrupole moment Q (Stone, IAEA, INDC(NDS)-0833, 2021). A site's number counts its element's sites in the structure's order.", "Spin–orbit coupling is left out, which can move the gradients at and beside Hf and Sn. In our tests it moved some heavy elements' by next to nothing, and Bi's in Bi₂Se₃ by over half."], "caution": "Some of these results are doubtful; see the notes after them.", "values": {"sites": {"Sc": {"Vzz_1e21_V_per_m2": 0.24, "asymmetry": 0.52, "Vzz_axis": "along c", "isotope": "45Sc", "quadrupole_coupling_size_MHz": 1.3, "highest_NQR_line_MHz": 0.271}, "Hf": {"Vzz_1e21_V_per_m2": -3.55, "asymmetry": 0.07, "isotope": "177Hf", "quadrupole_coupling_size_MHz": 289, "highest_NQR_line_MHz": 62.0}, "Sn1": {"Vzz_1e21_V_per_m2": -12.4, "asymmetry": 0.25}, "Sn2": {"Vzz_1e21_V_per_m2": 20.3, "asymmetry": 0.4}, "Sn3": {"Vzz_1e21_V_per_m2": 20.2, "asymmetry": 0.34}, "Sn4": {"Vzz_1e21_V_per_m2": -11.6, "asymmetry": 0.2}}}, "structure": {"cell": {"a": 4.21, "b": 4.162, "c": 15.804}, "sites": [["Sc", "2a", 0, 0, 0], ["Hf", "2b", 0.5, 0, 0.2033], ["Sn", "2a", 0, 0, 0.349], ["Sn", "2a", 0, 0, 0.6662], ["Sn", "2b", 0.5, 0, 0.5359], ["Sn", "2b", 0.5, 0, 0.8504]], "relaxed_in": "r²SCAN", "starting_structure": "a calculated one from the Open Quantum Materials Database"}, "ground_state": {"method": "r²SCAN", "program": "dft", "energy_above_hull_meV_per_atom": 17, "magnetic_order": "none"}, "notes_on_the_results": {"notes": ["At Hf, Sn1, Sn2, Sn3 and Sn4, a coarser mesh of k-points may change the gradient by up to a quarter, or by 0.04 × 10²¹ V/m² where it is small."]}, "run_times": {"this_property": ["r²SCAN single point with electric field gradients (6 atoms, 2,880 k-points): 28 s on 16 vCPUs (AMD EPYC).", "r²SCAN single point with electric field gradients (6 atoms, 1,350 k-points): 62 s on 4 vCPUs (AMD EPYC).", "Together these used 12 vCPU-minutes."]}}